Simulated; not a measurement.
{"material": "amorphous SiO₂/largely crystalline HfO₂ with an oxide layer of 75% Ho and 25% Ba", "family": "dipole layers between amorphous silica and largely crystalline hafnia", "design": {"dopant": "Ba", "codopant": "Ho", "share": 75}, "added_cations_1e14_per_cm2": {"Ba": 1.81, "Ho": 5.44}, "method": "Learned potentials made this structure. NEP89 quenched the two films, and PET-MAD relaxed them, and then, with every mass set to 25 u, melted the middle of the stack at 5000 K, held it at 3200 K for 4.5 ps, cooled it to 1400 K in 9 ps and then to 100 K, and relaxed it. r²SCAN in our DFT code at 500 eV (PAW, Γ point, dipole correction) then relaxed it for up to 12 steps, towards 0.12 eV/Å. Atoms tagged 0 stayed where the potentials put them, and those tagged 2 moved as one body. The undoped stacks' and crystalline oxides' values were calculated beforehand in our DFT code, with the same PAW files. A threshold shift is the vacuum step of a blank, which is the same stack with a layer of HfO₂, less this stack's. The learned potential is poor for open 4f shells, so it melted Y in place of Ho, and only the DFT relaxation tells the two apart. There Ho is trivalent, with its 4f electrons held in the core, so their levels are left out of the gap.", "check_against_measurements": "This method missed its check: for six elements, differences between mean shifts were 0.32 V off, where 0.25 was allowed and predicting no change gives 0.44. That supports a large change's direction, and not its size. The other quantities are unchecked. No measured shift was compared for Ba. No measured shift was compared for Ho.", "limits": "There is no silicon channel, gate metal or fixed charge, and the layer was put at the interface by hand. The potentials have no explicit long-range electrostatics. PET-MAD's energies favour large dipoles more than r²SCAN's do, so it probably exaggerates differences between layers. The slab's free faces can set its gap. The melt's height is fixed by an assumed volume for each oxide, which the added thickness mostly repeats.", "note": "This is one small glass. Its step scatters from glass to glass by 0.6 to 1.2 V, depending on the layer, so only the mean of many is a prediction. A state's shares are as our DFT code divides it among the atoms, and another division would give other shares.", "caution": "Some of these results are doubtful; see the notes after them.", "zero_of_the_shifts": "The blank only adds HfO₂ to HfO₂, which should shift nothing, yet its vacuum step lies 0.26 ± 0.05 V from that of the stack with no layer, for an unknown cause. So the zero of these shifts is unsure by about that much, and those from the blank were mostly more negative than the measured ones.", "threshold_shift_of_all_cells_V": {"mean": -0.553, "standard_error": 0.078, "cells": 128, "mean_from_the_stack_with_no_layer": -0.289}, "r2SCAN": {"vacuum_step_hafnia_less_silica_eV": -0.838, "slab_gap_eV": 4.245, "highest_filled_state_shares": {"O": 0.92, "Si": 0.0, "Hf": 0.02, "Ba": 0.04, "Ho": 0.02}, "lowest_empty_state_shares": {"O": 0.4, "Si": 0.0, "Hf": 0.6, "Ba": 0.0, "Ho": 0.0}, "threshold_shift_V": -0.307, "largest_force_left_eV_per_angstrom": 0.115, "dopants": {"Ba": {"effective_coordination_number": 3.87, "oxygen_bond_angstrom": 2.611, "share_of_its_oxygens_on_Si": 0.17, "share_of_its_oxygens_on_Hf": 0.67}, "Ho": {"effective_coordination_number": 4.97, "oxygen_bond_angstrom": 2.221, "share_of_its_oxygens_on_Si": 0.29, "share_of_its_oxygens_on_Hf": 0.62}}, "Si_O_Si_bridges": 45, "oxygens_on_one_Si": 6, "O_O_bonds": 0}, "structure_from_the_learned_potentials": {"cell_angstrom": [10.5, 10.5, 29.0], "elements": "O O O O O O O O O Si O O Si Si O Si Si Si O O O O O O O Si O O O O O Si O O O O O O O O O O Si Si Si O Si O O O Si O O O Si Si O O Si Si Si O Si O Si Si O O Si O Si Si O Hf O O Hf Hf Hf O O Hf Hf O O O O Hf O O O O Hf Hf Hf Hf Hf O O O O Hf Hf O O O Hf O Hf O O O Hf Hf O O Hf O O Hf O Hf O O O Hf Hf O O O O O O Hf O O O O O O O O O O Ba O Ho Ho O O Ba O Ho O O O Ho O Ho O Ho O O", "tags": "0110111011010100010100100010011100100001110011011111110100010000010011112111221212211112112211111122211222221222112122222212122111112212221211111111111111111111111", "positions_angstrom": [[2.528, 2.356, 7.593], [2.85, 8.035, 10.879], [9.08, 1.125, 14.268], [9.384, 2.866, 5.32], [2.78, 2.69, 11.938], [0.753, 4.401, 11.442], [7.274, 10.32, 11.051], [5.701, 1.542, 7.978], [4.843, 1.928, 10.482], [1.7, 7.923, 9.752], [9.777, 0.232, 5.589], [0.742, 6.786, 10.359], [1.121, 2.605, 8.367], [9.357, 2.296, 13.162], [4.651, 5.591, 5.05], [5.046, 5.304, 8.204], [5.757, 1.38, 6.365], [9.987, 9.823, 9.56], [10.267, 6.33, 7.405], [8.2, 2.132, 12.041], [6.161, 8.542, 7.707], [0.676, 4.146, 8.21], [4.654, 8.684, 12.802], [8.3, 8.687, 6.038], [2.06, 7.514, 8.191], [2.782, 2.344, 5.974], [3.34, 0.065, 11.65], [6.246, 7.569, 5.264], [6.214, 5.723, 7.172], [9.304, 8.752, 10.572], [1.046, 9.423, 9.641], [10.294, 5.633, 10.96], [2.756, 3.814, 5.286], [6.211, 10.37, 5.891], [7.342, 2.197, 9.704], [10.495, 1.789, 7.525], [9.468, 9.701, 8.044], [2.093, 6.323, 5.881], [4.251, 1.66, 5.752], [4.9, 9.16, 10.004], [1.256, 2.248, 9.917], [7.004, 7.764, 10.107], [6.706, 8.83, 6.21], [8.045, 3.649, 5.906], [3.999, 9.077, 11.366], [4.781, 1.528, 13.186], [3.29, 5.213, 5.869], [7.747, 8.199, 12.615], [0.287, 1.994, 12.397], [4.858, 6.639, 9.111], [3.981, 1.588, 11.798], [5.506, 4.021, 9.069], [9.516, 0.766, 10.123], [9.388, 6.144, 12.193], [1.117, 7.121, 6.919], [8.076, 1.216, 10.734], [1.428, 1.684, 5.325], [7.371, 4.934, 5.078], [9.78, 4.975, 8.172], [1.251, 2.852, 11.426], [6.162, 5.963, 5.567], [6.855, 2.518, 5.93], [9.676, 9.382, 6.473], [8.59, 4.231, 7.346], [10.389, 1.69, 5.893], [5.712, 8.026, 9.171], [3.717, 4.89, 7.399], [0.492, 8.458, 6.228], [8.814, 7.145, 13.342], [9.327, 5.193, 9.715], [5.804, 2.447, 9.3], [7.781, 8.768, 11.098], [3.594, 9.076, 23.95], [3.648, 4.041, 18.369], [8.995, 3.158, 18.328], [5.306, 2.826, 18.154], [1.845, 2.675, 23.52], [1.845, 7.924, 23.517], [0.196, 4.334, 18.549], [7.096, 6.635, 23.886], [3.871, 0.813, 16.287], [3.594, 5.26, 22.419], [5.345, 7.923, 23.518], [7.154, 8.441, 16.694], [7.077, 2.69, 19.914], [1.75, 2.965, 18.248], [7.114, 5.42, 20.278], [0.098, 0.01, 22.419], [2.044, 5.582, 18.232], [1.88, 0.664, 14.614], [0.092, 3.826, 23.943], [5.344, 9.39, 22.13], [1.888, 1.622, 19.877], [5.337, 1.458, 19.768], [5.336, 6.582, 19.828], [0.112, 9.921, 18.135], [2.166, 1.762, 16.43], [4.012, 8.592, 15.753], [0.096, 6.636, 23.886], [3.596, 1.386, 23.892], [1.845, 4.139, 22.128], [7.024, 4.055, 18.348], [7.281, 9.501, 18.466], [8.847, 9.394, 22.126], [1.847, 1.413, 21.938], [8.848, 6.665, 21.932], [8.845, 2.673, 23.513], [0.096, 9.077, 23.944], [8.888, 1.712, 19.842], [7.092, 3.824, 23.939], [5.342, 1.411, 21.932], [7.096, 1.384, 23.883], [8.658, 6.811, 19.825], [2.074, 6.902, 19.736], [5.345, 6.662, 21.934], [9.186, 8.408, 18.752], [5.343, 2.674, 23.513], [8.844, 4.142, 22.125], [8.85, 1.414, 21.93], [0.094, 5.259, 22.418], [1.847, 6.661, 21.934], [7.095, 0.008, 22.417], [0.119, 0.271, 20.165], [3.595, 3.827, 23.946], [0.152, 2.863, 20.146], [7.094, 5.259, 22.418], [3.595, 0.009, 22.423], [0.094, 5.854, 20.093], [5.524, 10.459, 18.353], [8.602, 5.75, 18.143], [3.614, 5.452, 20.301], [3.581, 0.275, 20.298], [1.848, 9.388, 22.126], [8.846, 7.926, 23.514], [7.163, 0.202, 20.318], [3.595, 6.634, 23.89], [0.095, 1.385, 23.89], [5.342, 4.141, 22.123], [3.908, 7.826, 19.266], [7.095, 9.075, 23.943], [1.994, 0.461, 18.119], [3.608, 2.769, 19.96], [9.996, 7.939, 14.096], [6.859, 7.925, 19.691], [2.211, 5.973, 15.493], [8.721, 0.421, 18.221], [3.818, 10.334, 14.338], [5.676, 7.532, 14.671], [0.154, 1.081, 16.557], [3.184, 3.596, 16.333], [5.392, 3.494, 14.845], [10.473, 8.805, 16.478], [9.212, 2.858, 16.012], [0.073, 4.52, 16.563], [1.463, 8.478, 18.77], [7.278, 3.704, 16.436], [3.647, 9.497, 17.808], [7.862, 6.546, 14.526], [8.916, 7.216, 16.422], [5.327, 5.382, 18.209], [0.004, 10.119, 14.752], [9.338, 3.65, 13.976], [4.577, 5.847, 14.651]]}, "structure_after_r2SCAN": {"cell_angstrom": [10.5, 10.5, 29.0], "elements": "O O O O O O O O O Si O O Si Si O Si Si Si O O O O O O O Si O O O O O Si O O O O O O O O O O Si Si Si O Si O O O Si O O O Si Si O O Si Si Si O Si O Si Si O O Si O Si Si O Hf O O Hf Hf Hf O O Hf Hf O O O O Hf O O O O Hf Hf Hf Hf Hf O O O O Hf Hf O O O Hf O Hf O O O Hf Hf O O Hf O O Hf O Hf O O O Hf Hf O O O O O O Hf O O O O O O O O O O Ba O Ho Ho O O Ba O Ho O O O Ho O Ho O Ho O O", "tags": "0110111011010100010100100010011100100001110011011111110100010000010011112111221212211112112211111122211222221222112122222212122111112212221211111111111111111111111", "positions_angstrom": [[2.528, 2.356, 7.593], [2.848, 8.083, 10.9], [9.375, 1.019, 14.325], [9.384, 2.866, 5.32], [2.785, 2.719, 11.95], [0.731, 4.332, 11.388], [7.211, 10.264, 11.092], [5.701, 1.542, 7.978], [4.698, 1.952, 10.364], [1.713, 7.922, 9.757], [9.777, 0.232, 5.589], [0.807, 6.733, 10.336], [1.121, 2.605, 8.367], [9.452, 2.172, 13.179], [4.651, 5.591, 5.05], [5.046, 5.304, 8.204], [5.757, 1.38, 6.365], [9.943, 9.789, 9.574], [10.267, 6.33, 7.405], [8.206, 1.973, 12.162], [6.161, 8.542, 7.707], [0.676, 4.146, 8.21], [4.85, 8.702, 12.649], [8.3, 8.687, 6.038], [2.06, 7.514, 8.191], [2.782, 2.344, 5.974], [3.403, 0.096, 11.681], [6.246, 7.569, 5.264], [6.214, 5.723, 7.172], [9.224, 8.692, 10.529], [1.001, 9.396, 9.68], [10.332, 5.602, 10.924], [2.756, 3.814, 5.286], [6.211, 10.37, 5.891], [7.269, 2.187, 9.834], [10.495, 1.789, 7.525], [9.468, 9.701, 8.044], [2.093, 6.323, 5.881], [4.251, 1.66, 5.752], [4.825, 9.216, 9.882], [1.267, 2.197, 9.899], [6.884, 7.736, 10.16], [6.706, 8.83, 6.21], [8.045, 3.649, 5.906], [4.036, 9.121, 11.313], [4.977, 1.66, 13.042], [3.29, 5.213, 5.869], [7.754, 8.124, 12.63], [0.341, 1.881, 12.346], [4.808, 6.647, 9.082], [4.0, 1.642, 11.778], [5.54, 4.036, 9.062], [9.449, 0.724, 10.141], [9.475, 6.155, 12.158], [1.117, 7.121, 6.919], [8.024, 1.155, 10.796], [1.428, 1.684, 5.325], [7.371, 4.934, 5.078], [9.78, 4.975, 8.172], [1.27, 2.804, 11.403], [6.162, 5.963, 5.567], [6.855, 2.518, 5.93], [9.676, 9.382, 6.473], [8.59, 4.231, 7.346], [10.389, 1.69, 5.893], [5.656, 8.035, 9.15], [3.717, 4.89, 7.399], [0.492, 8.458, 6.228], [9.004, 7.207, 13.291], [9.318, 5.197, 9.706], [5.774, 2.452, 9.296], [7.721, 8.717, 11.113], [4.278, 9.019, 23.759], [4.337, 4.013, 18.223], [9.636, 3.169, 18.202], [5.968, 2.812, 18.045], [2.529, 2.618, 23.328], [2.53, 7.867, 23.326], [0.895, 4.242, 18.37], [7.781, 6.578, 23.695], [4.43, 0.825, 16.144], [4.278, 5.203, 22.228], [6.03, 7.866, 23.327], [7.71, 8.541, 16.55], [7.741, 2.656, 19.779], [2.473, 2.922, 18.119], [7.805, 5.396, 20.07], [0.783, -0.046, 22.228], [2.685, 5.545, 18.042], [2.412, 0.7, 14.455], [0.777, 3.769, 23.752], [6.028, 9.334, 21.939], [2.568, 1.548, 19.702], [5.99, 1.441, 19.605], [6.003, 6.579, 19.64], [0.748, 9.882, 17.934], [2.751, 1.813, 16.268], [4.548, 8.602, 15.624], [0.78, 6.579, 23.695], [4.281, 1.329, 23.701], [2.53, 4.082, 21.937], [7.668, 4.036, 18.221], [7.905, 9.519, 18.328], [9.532, 9.337, 21.935], [2.532, 1.356, 21.747], [9.533, 6.608, 21.741], [9.529, 2.616, 23.321], [0.78, 9.021, 23.753], [9.547, 1.679, 19.674], [7.777, 3.767, 23.748], [6.026, 1.354, 21.741], [7.781, 1.327, 23.692], [9.34, 6.768, 19.602], [2.736, 6.864, 19.539], [6.029, 6.605, 21.743], [9.812, 8.385, 18.504], [6.028, 2.617, 23.322], [9.529, 4.086, 21.934], [9.535, 1.358, 21.739], [0.779, 5.202, 22.226], [2.532, 6.604, 21.743], [7.78, -0.049, 22.226], [0.775, 0.214, 19.977], [4.28, 3.77, 23.754], [0.836, 2.817, 19.956], [7.779, 5.203, 22.226], [4.28, -0.048, 22.232], [0.758, 5.801, 19.892], [6.148, 10.462, 18.187], [9.285, 5.764, 17.885], [4.29, 5.414, 20.1], [4.237, 0.203, 20.096], [2.532, 9.331, 21.935], [9.531, 7.869, 23.323], [7.84, 0.167, 20.143], [4.279, 6.578, 23.698], [0.78, 1.328, 23.698], [6.027, 4.084, 21.932], [4.558, 7.792, 19.065], [7.78, 9.019, 23.752], [2.601, 0.432, 17.929], [4.271, 2.718, 19.827], [10.166, 8.13, 13.886], [7.536, 7.897, 19.515], [2.825, 5.9, 15.391], [9.363, 0.426, 18.038], [4.317, 10.375, 14.237], [6.104, 7.581, 14.47], [0.749, 1.037, 16.393], [3.893, 3.596, 16.191], [6.15, 3.6, 14.538], [11.109, 8.796, 16.234], [9.756, 2.74, 15.961], [0.868, 4.154, 16.355], [2.101, 8.432, 18.572], [7.854, 3.618, 16.338], [4.265, 9.509, 17.668], [8.216, 6.544, 14.539], [9.417, 7.354, 16.268], [5.998, 5.382, 18.027], [0.517, 10.176, 14.592], [9.417, 3.557, 13.927], [5.1, 5.858, 14.413]]}, "notes_on_the_results": {"known_limit": "Where our DFT code holds a lanthanide's 4f shell in the core, it uses pslibrary's PAW files with an added f projector. That projector was set by agreement with VASP, so a repeat in VASP isn't wholly independent. "}, "run_times": ["melt and quench of 2 cells with the learned potential PET-MAD, 64 runs (163 atoms): 2,783 to 5,676 s each on 4 vCPUs (AMD EPYC, Intel Xeon).", "r²SCAN relaxation in our DFT code, 128 runs (163 atoms): 131 to 1,271 s each on 16 vCPUs (AMD EPYC, Intel Xeon).", "HSE06 single point in our DFT code, 4 runs (163 atoms): 660 to 1,453 s each on 16 vCPUs (Intel Xeon)."]}